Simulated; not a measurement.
{"formula": "Li8TaO6", "space_group": "P-1", "property": "infrared spectrum", "method": {"name": "r²SCAN, from the harmonic vibrations at Γ and the Born charges, with those charges from Berry phases, and with the electronic permittivity in HSE06", "program": "dft", "known_error": "In our tests of r²SCAN on 200 measured infrared and Raman lines of 41 crystals, half of the frequencies were within 1.6% and nine in ten within 7%, soft ones worst, but no intensity was compared with a measurement; none of those tests was on a magnet."}, "notes": ["In our tests HSE06's electronic permittivity was 5% below the measured one in MnO, and 7 to 25% below PBEsol+U's in four oxides.", "By symmetry, the optical modes are 21Ag, seen in Raman spectra alone; and 21Au, seen in infrared spectra alone.", "Only a few kinds of bond are examined in naming a mode's motion, so it may also stretch others.", "The lines are at their harmonic, transverse frequencies. Stability away from Γ wasn't calculated. Intensities are areas, averaged over directions and for a mole of the formula as it's written. A relative one has the largest as 100, and is null where symmetry forbids the line. Only the main shares of the kinetic energy are given.", "The values leave out spin–orbit coupling.", "The remaining notes are on the crystal's structure and ground state.", "The magnetic orders were compared without spin–orbit coupling, which is strong on Ta, and can change which is lowest.", "r²SCAN can choose the wrong magnetic order, or give one to a crystal that really has none."], "caution": "Some of these results are doubtful; see the notes after them.", "values": {"infrared_active_lines": 21, "strongest_line_cm-1": 548, "its_intensity_km_per_mol": 1527, "total_intensity_km_per_mol": 8931, "highest_polar_longitudinal_frequency_cm-1": 793, "lines": [{"frequency_cm-1": 185, "symmetry": "Au", "relative_intensity": 30, "raman_active": false, "kinetic_energy": "O 49%, Li 27%, Ta 24%"}, {"frequency_cm-1": 195, "symmetry": "Ag", "relative_intensity": null, "raman_active": true, "kinetic_energy": "O 61%, Li 39%"}, {"frequency_cm-1": 197, "symmetry": "Ag", "relative_intensity": null, "raman_active": true, "kinetic_energy": "Li 68%, O 32%"}, {"frequency_cm-1": 212, "symmetry": "Au", "relative_intensity": 16, "raman_active": false, "kinetic_energy": "Li 62%, Ta 22%, O 16%"}, {"frequency_cm-1": 217, "symmetry": "Ag", "relative_intensity": null, "raman_active": true, "kinetic_energy": "O 57%, Li 43%"}, {"frequency_cm-1": 230, "symmetry": "Au", "relative_intensity": 7, "raman_active": false, "kinetic_energy": "Li 39%, O 35%, Ta 26%"}, {"frequency_cm-1": 244, "symmetry": "Au", "relative_intensity": 10, "raman_active": false, "kinetic_energy": "Li 68%, Ta 23%"}, {"frequency_cm-1": 254, "symmetry": "Au", "relative_intensity": 40, "raman_active": false, "kinetic_energy": "Li 49%, O 39%"}, {"frequency_cm-1": 264, "symmetry": "Ag", "relative_intensity": null, "raman_active": true, "kinetic_energy": "Li 58%, O 42%"}, {"frequency_cm-1": 301, "symmetry": "Ag", "relative_intensity": null, "raman_active": true, "kinetic_energy": "Li 50%, O 50%", "motion": "stretches Li–O"}, {"frequency_cm-1": 305, "symmetry": "Au", "relative_intensity": 1, "raman_active": false, "kinetic_energy": "O 83%"}, {"frequency_cm-1": 314, "symmetry": "Au", "relative_intensity": 82, "raman_active": false, "kinetic_energy": "O 65%, Li 29%"}, {"frequency_cm-1": 323, "symmetry": "Au", "relative_intensity": 16, "raman_active": false, "kinetic_energy": "O 55%, Li 42%", "motion": "stretches Li–O"}, {"frequency_cm-1": 339, "symmetry": "Ag", "relative_intensity": null, "raman_active": true, "kinetic_energy": "O 76%, Li 24%"}, {"frequency_cm-1": 369, "symmetry": "Au", "relative_intensity": 12, "raman_active": false, "kinetic_energy": "O 51%, Li 48%"}, {"frequency_cm-1": 378, "symmetry": "Ag", "relative_intensity": null, "raman_active": true, "kinetic_energy": "Li 83%, O 17%", "motion": "stretches Li–O"}, {"frequency_cm-1": 382, "symmetry": "Au", "relative_intensity": 6, "raman_active": false, "kinetic_energy": "Li 82%, O 16%", "motion": "stretches Li–O"}, {"frequency_cm-1": 392, "symmetry": "Ag", "relative_intensity": null, "raman_active": true, "kinetic_energy": "Li 73%, O 27%", "motion": "stretches Li–O"}, {"frequency_cm-1": 400, "symmetry": "Ag", "relative_intensity": null, "raman_active": true, "kinetic_energy": "O 70%, Li 30%"}, {"frequency_cm-1": 405, "symmetry": "Au", "relative_intensity": 9, "raman_active": false, "kinetic_energy": "Li 84%", "motion": "stretches Li–O"}, {"frequency_cm-1": 419, "symmetry": "Ag", "relative_intensity": null, "raman_active": true, "kinetic_energy": "O 65%, Li 35%"}, {"frequency_cm-1": 429, "symmetry": "Ag", "relative_intensity": null, "raman_active": true, "kinetic_energy": "O 64%, Li 36%"}, {"frequency_cm-1": 447, "symmetry": "Au", "relative_intensity": 31, "raman_active": false, "kinetic_energy": "O 60%, Li 39%", "motion": "stretches Li–O"}, {"frequency_cm-1": 458, "symmetry": "Ag", "relative_intensity": null, "raman_active": true, "kinetic_energy": "Li 56%, O 44%"}, {"frequency_cm-1": 458, "symmetry": "Au", "relative_intensity": 4, "raman_active": false, "kinetic_energy": "O 52%, Li 48%", "motion": "stretches Li–O"}, {"frequency_cm-1": 464, "symmetry": "Au", "relative_intensity": 2, "raman_active": false, "kinetic_energy": "O 55%, Li 45%", "motion": "stretches Li–O"}, {"frequency_cm-1": 473, "symmetry": "Ag", "relative_intensity": null, "raman_active": true, "kinetic_energy": "Li 72%, O 28%", "motion": "stretches Li–O"}, {"frequency_cm-1": 493, "symmetry": "Ag", "relative_intensity": null, "raman_active": true, "kinetic_energy": "O 56%, Li 44%"}, {"frequency_cm-1": 514, "symmetry": "Au", "relative_intensity": 69, "raman_active": false, "kinetic_energy": "Li 62%, O 38%", "motion": "stretches Li–O"}, {"frequency_cm-1": 532, "symmetry": "Ag", "relative_intensity": null, "raman_active": true, "kinetic_energy": "Li 66%, O 34%"}, {"frequency_cm-1": 543, "symmetry": "Au", "relative_intensity": 96, "raman_active": false, "kinetic_energy": "O 50%, Li 49%"}, {"frequency_cm-1": 546, "symmetry": "Ag", "relative_intensity": null, "raman_active": true, "kinetic_energy": "Li 79%, O 21%"}, {"frequency_cm-1": 548, "symmetry": "Au", "relative_intensity": 100, "raman_active": false, "kinetic_energy": "O 56%, Li 43%", "motion": "stretches Li–O"}, {"frequency_cm-1": 558, "symmetry": "Ag", "relative_intensity": null, "raman_active": true, "kinetic_energy": "Li 52%, O 48%"}, {"frequency_cm-1": 570, "symmetry": "Au", "relative_intensity": 31, "raman_active": false, "kinetic_energy": "O 51%, Li 46%"}, {"frequency_cm-1": 613, "symmetry": "Ag", "relative_intensity": null, "raman_active": true, "kinetic_energy": "Li 96%", "motion": "stretches Li–O"}, {"frequency_cm-1": 616, "symmetry": "Au", "relative_intensity": 5, "raman_active": false, "kinetic_energy": "Li 93%", "motion": "stretches Li–O"}, {"frequency_cm-1": 624, "symmetry": "Ag", "relative_intensity": null, "raman_active": true, "kinetic_energy": "Li 95%", "motion": "stretches Li–O"}, {"frequency_cm-1": 626, "symmetry": "Au", "relative_intensity": 9, "raman_active": false, "kinetic_energy": "Li 95%", "motion": "stretches Li–O"}, {"frequency_cm-1": 634, "symmetry": "Au", "relative_intensity": 9, "raman_active": false, "kinetic_energy": "Li 88%", "motion": "stretches Li–O"}, {"frequency_cm-1": 656, "symmetry": "Ag", "relative_intensity": null, "raman_active": true, "kinetic_energy": "Li 89%", "motion": "stretches Li–O"}, {"frequency_cm-1": 697, "symmetry": "Ag", "relative_intensity": null, "raman_active": true, "kinetic_energy": "O 87%"}]}, "structure": {"cell": {"a": 5.33, "b": 5.446, "c": 5.932, "alpha": 91.01, "beta": 116.07, "gamma": 118.96}, "sites": [["Li", "2i", 0.1293, 0.2355, 0.636], ["Li", "2i", 0.2625, 0.4973, 0.3674], ["Li", "2i", 0.3009, 0.6301, 0.9745], ["Li", "2i", 0.4126, 0.8986, 0.6481], ["Ta", "1a", 0, 0, 0], ["O", "2i", 0.1291, 0.9052, 0.7542], ["O", "2i", 0.1541, 0.7629, 0.2442], ["O", "2i", 0.4783, 0.3917, 0.2388]], "relaxed_in": "r²SCAN", "starting_structure": "a calculated one from the Open Quantum Materials Database"}, "ground_state": {"method": "r²SCAN", "program": "dft", "energy_above_hull_meV_per_atom": 91, "magnetic_order": "antiferromagnetic"}, "notes_on_the_results": {"notes": ["The second strongest line, at 543 cm⁻¹, is 96% as strong as the strongest, so a small error could make them change places.", "The Born charges, as means over directions and each element's atoms, are 1.01 for Li, 4.11 for Ta and −2.03 for O. A line's dipole needn't follow from the mean Born charges, since their principal values run from 0.70 to 1.30 for Li and from −3.14 to −1.37 for O.", "The remaining notes are on the crystal's structure and ground state.", "The crystal's relaxation began in space group R-3 with 15 atoms in the primitive cell, and didn't keep that symmetry.", "Without a U, the gap in r²SCAN of a compound with moments on an open d shell can be several times too narrow."]}, "run_times": {"this_property": ["r²SCAN finite-difference Γ-point phonons with their ground state (30 atoms, 168 k-points, spin-polarised): 1.9 h on 16 vCPUs (AMD EPYC).", "r²SCAN single point with Berry-phase polarisation, 46 runs (30 atoms, 196 k-points, spin-polarised): 1.9 to 5.0 min each on 16 vCPUs (AMD EPYC), summing to 2.4 h.", "HSE06 single point (30 atoms, 32 k-points, spin-polarised): 46 s on 16 vCPUs (AMD EPYC).", "HSE06 DFPT permittivity and Born charges with their ground state (30 atoms, 32 k-points, spin-polarised): 23 min on 32 vCPUs (AMD EPYC).", "Together these used 81 vCPU-hours."]}}